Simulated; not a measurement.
{"formula": "AgBF4", "space_group": "Pnma", "property": "band gap", "method": {"name": "HSE06, without phonons or spin–orbit coupling, but for the values that name the coupling", "program": "dft", "known_error": "In our tests on ten ionic halides to which it gave 4 to 6 eV, HSE06 was 1.1 to 2.6 eV narrower than the measured band gap."}, "notes": ["The change that spin–orbit coupling makes to the gap is from HSE06 made self-consistent with it."], "values": {"band_gap_eV": 5.36, "gap_type": "direct", "valence_top_at": "Γ", "conduction_bottom_at": "Γ", "least_direct_gap_eV": 5.36, "band_gap_with_spin_orbit_eV": 5.23, "least_direct_gap_with_spin_orbit_eV": 5.23}, "structure": {"cell": {"a": 8.016, "b": 5.25, "c": 6.709}, "sites": [["Ag", "4c", 0.1792, 0.25, 0.1675], ["B", "4c", 0.0665, 0.25, 0.6847], ["F", "4c", 0.2008, 0.25, 0.5523], ["F", "4c", 0.4153, 0.25, 0.9164], ["F", "8d", 0.0767, 0.0321, 0.8076]], "relaxed_in": "r²SCAN", "starting_structure": "a measured one from the Crystallography Open Database"}, "ground_state": {"method": "r²SCAN", "program": "dft", "energy_above_hull_meV_per_atom": 0, "band_gap_eV": 3.7, "magnetic_order": "none"}, "run_times": {"this_property": ["HSE06 single point, 2 runs (24 atoms): 40 s (24 k-points) and 58 s (16 k-points) on 16 vCPUs.", "r²SCAN+SOC single point with band energies (24 atoms, 24 k-points, with a search for the band edges): 7.1 min on 16 vCPUs (Intel Xeon).", "HSE06+SOC single point (24 atoms, 16 k-points): 8.2 min on 16 vCPUs (Intel Xeon).", "Together these used 4.5 vCPU-hours."]}}